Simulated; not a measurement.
{"formula": "La2Ag2O2TeS", "space_group": "P4mm", "property": "orbital make-up of the electronic states", "method": {"name": "r²SCAN, with Löwdin's projections of the states", "program": "our DFT code", "known_error": "In our tests on 61 crystals, our DFT code and VASP agreed within 0.05 eV on a centre and 1 point on a share nine times in ten, but another choice of orbitals often changes a share by 10 to 60% of itself, and typically moves a centre by 0.1 eV, or by 0.3 for an early metal's d and 0.7 for a metal's p."}, "notes": ["Our DFT code projects the states on free atoms' orbitals, made orthogonal by Löwdin's method, and our own script averages over energy, so counts and shares are approximate.", "A shell's centre is the mean energy of the middle 80% of its filled states, over all its element's atoms, and its marks are the means around their 10% and 90% points. Its count includes its share of the bonds, so a formally empty shell has one too.", "What a shell has below the lowest energy that is counted, as in the 2s bands of N, O and F, is left out, so its count can be short.", "Energies are from the valence-band top, and states are counted down to −12 eV, or −17 for Te 5s. A shell may have gaps between its marks, so its centre is a mean and needn't be a level. Weight in a distant band can pull a mark far out, and the centre too.", "The shares of the highest filled and the lowest empty state are means over any states that are degenerate with them. Those within 0.3 eV can differ, since a flatter band nearby can outweigh that state.", "The d shell of La is wide enough to take in part of the neighbours' states, so its weight in the filled states can be too high.", "The f shell of La is empty in the free atom, so its count is mixed in from other states, and its weight in the filled states depends much on the projection.", "These states are calculated without spin–orbit coupling, which would split Te 5p.", "The remaining notes are on the crystal's structure and ground state.", "r²SCAN puts Cu's and Ag's filled d levels too high, so such a compound's gap is typically 0.6 to 1.1 eV too narrow, and can close.", "With spin–orbit coupling a gap in r²SCAN is usually too narrow, so it needn't be nearer the real one than the gap without."], "caution": "Some of these results are doubtful; see the notes after them.", "values": {"filled_shells": {"Ag 4d": {"electrons_per_atom": 9.9, "centre_eV": -4.12, "lower_mark_eV": -5.2, "upper_mark_eV": -2.4}, "La 5d": {"electrons_per_atom": 1.3, "centre_eV": -3.66, "lower_mark_eV": -5.1, "upper_mark_eV": -1.8}, "La 4f": {"electrons_per_atom": 0.2, "centre_eV": -2.77, "lower_mark_eV": -3.9, "upper_mark_eV": -1.0}, "O 2p": {"electrons_per_atom": 4.7, "centre_eV": -3.37, "lower_mark_eV": -4.1, "upper_mark_eV": -2.4}, "Te 5s": {"electrons_per_atom": 1.8, "centre_eV": -10.93, "lower_mark_eV": -11.2, "upper_mark_eV": -8.3}, "Te 5p": {"electrons_per_atom": 4.7, "centre_eV": -2.23, "lower_mark_eV": -4.8, "upper_mark_eV": -0.4}, "S 3p": {"electrons_per_atom": 4.9, "centre_eV": -2.93, "lower_mark_eV": -5.1, "upper_mark_eV": -1.1}}, "shares_within_0.3_eV_of_the_valence_band_top_percent": {"Te 5p": 66, "Ag 4d": 12, "S 3p": 8, "La 5d": 6, "O 2p": 3, "La 4f": 2, "the rest": 2}, "shares_within_0.3_eV_of_the_conduction_band_bottom_percent": {"S 3p": 14, "Te 5p": 9, "La 5d": 7, "Te 5s": 6, "La 4f": 2, "O 2p": 2, "Ag 4d": 1, "the rest": 60}, "shares_of_the_highest_filled_state_percent": {"Te 5p": 61, "S 3p": 15, "Ag 4d": 13, "O 2p": 6, "La 5d": 3, "La 4f": 1, "the rest": 2}, "shares_of_the_lowest_empty_state_percent": {"S 3p": 13, "Te 5p": 7, "Te 5s": 7, "La 5d": 5, "La 4f": 1, "Ag 4d": 1, "the rest": 65}}, "structure": {"cell": {"a": 4.154, "c": 9.546}, "sites": [["Ag", "2c", 0.5, 0, 0], ["La", "1a", 0, 0, 0.3389], ["La", "1b", 0.5, 0.5, 0.589], ["O", "2c", 0.5, 0, 0.4658], ["Te", "1a", 0, 0, 0.7891], ["S", "1b", 0.5, 0.5, 0.1791]], "relaxed_in": "r²SCAN", "starting_structure": "a calculated one from the Open Quantum Materials Database"}, "ground_state": {"method": "r²SCAN", "program": "our DFT code", "energy_above_hull_meV_per_atom": 39, "magnetic_order": "none"}, "notes_on_the_results": {"notes": ["The rest of the states lies in shells that aren't named, such as most elements' outer s, or in no orbital, as between the atoms. At the conduction-band bottom it is so large that the named shells are a poor description. Most metals' empty p shells aren't projected on, so their neighbours' counts and shares take in part of that weight."]}, "run_times": {"this_property": ["Our DFT code, r²SCAN single point with density of states (8 atoms, 108 k-points, 1,014-point k-mesh for the density of states): 14 s on 16 vCPUs (AMD EPYC)."]}}